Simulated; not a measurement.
{"material": "amorphous SiO₂/largely crystalline HfO₂ with an oxide layer of 75% Ca and 25% Nb", "family": "dipole layers between amorphous silica and largely crystalline hafnia", "design": {"dopant": "Nb", "codopant": "Ca", "share": 75}, "added_cations_1e14_per_cm2": {"Ca": 5.44, "Nb": 1.81}, "method": "Learned potentials made this structure. NEP89 quenched the two films, and PET-MAD relaxed them, and then, with every mass set to 25 u, melted the middle of the stack at 5000 K, held it at 3200 K for 4.5 ps, cooled it to 1400 K in 9 ps and then to 100 K, and relaxed it. r²SCAN at 500 eV (PAW, Γ point, dipole correction) then relaxed it for up to 12 steps, towards 0.12 eV/Å. Atoms tagged 0 stayed where the potentials put them, and those tagged 2 moved as one body. The undoped stacks' and crystalline oxides' values were calculated beforehand in the DFT code, with the same PAW files. A threshold shift is the vacuum step of a blank, which is the same stack with a layer of HfO₂, less this stack's.", "check_against_measurements": "This method missed its check: for six elements, differences between mean shifts were 0.32 V off, where 0.25 was allowed and predicting no change gives 0.44. That supports a large change's direction, and not its size. The other quantities are unchecked. No measured shift was compared for Ca. No measured shift was compared for Nb.", "limits": "There is no silicon channel, gate metal or fixed charge, and the layer was put at the interface by hand. The potentials have no explicit long-range electrostatics. PET-MAD's energies favour large dipoles more than r²SCAN's do, so it probably exaggerates differences between layers. The slab's free faces can set its gap. The melt's height is fixed by an assumed volume for each oxide, which the added thickness mostly repeats.", "note": "This is one small glass. Its step scatters from glass to glass by 0.6 to 1.2 V, depending on the layer, so only the mean of many is a prediction. A state's shares are as the DFT code divides it among the atoms, and another division would give other shares.", "zero_of_the_shifts": "The blank only adds HfO₂ to HfO₂, which should shift nothing, yet its vacuum step lies 0.26 ± 0.05 V from that of the stack with no layer, for an unknown cause. So the zero of these shifts is unsure by about that much, and those from the blank were mostly more negative than the measured ones.", "threshold_shift_of_all_cells_V": {"mean": -0.777, "standard_error": 0.077, "cells": 128, "mean_from_the_stack_with_no_layer": -0.513}, "r2SCAN": {"vacuum_step_hafnia_less_silica_eV": -1.388, "slab_gap_eV": 3.488, "highest_filled_state_shares": {"O": 0.95, "Si": 0.0, "Hf": 0.02, "Ca": 0.03, "Nb": 0.0}, "lowest_empty_state_shares": {"O": 0.34, "Si": 0.0, "Hf": 0.05, "Ca": 0.0, "Nb": 0.6}, "threshold_shift_V": -0.201, "largest_force_left_eV_per_angstrom": 0.069, "dopants": {"Ca": {"effective_coordination_number": 4.62, "oxygen_bond_angstrom": 2.342, "share_of_its_oxygens_on_Si": 0.36, "share_of_its_oxygens_on_Hf": 0.73}, "Nb": {"effective_coordination_number": 5.03, "oxygen_bond_angstrom": 1.935, "share_of_its_oxygens_on_Si": 0.11, "share_of_its_oxygens_on_Hf": 0.78}}, "Si_O_Si_bridges": 44, "oxygens_on_one_Si": 8, "O_O_bonds": 0}, "structure_from_the_learned_potentials": {"cell_angstrom": [10.5, 10.5, 29.0], "elements": "O Si O O Si O O O O O O O Si Si O O Si Si O O Si O O O O O O Si Si O Si Si O Si Si Si O Si O O O Si Si O O O O O Si Si O O Si Si O O O O O O Si O O O O Si O O O O Si O O O O Hf O O Hf O O O O O O O Hf O O O O O O Hf O O O O Hf O O O Hf Hf O O Hf Hf O O O O O O O O Hf O Hf O Hf Hf O Hf O Hf O Hf O Hf Hf O Hf O O Hf O Hf Hf O O Hf O Hf O Ca Ca O O O Ca Ca O O O O O Nb O O Nb Ca Ca", "tags": "1110101000100111000001001001111110110001010111110001001000010100101100101222221122111122212121221122121111222111111212221222212121112121222112111111111111111111111", "positions_angstrom": [[2.224, 3.854, 10.111], [1.746, 7.983, 11.84], [8.657, 2.677, 11.823], [10.174, 3.996, 5.309], [4.992, 2.263, 11.277], [6.128, 1.006, 5.787], [4.876, 3.46, 10.193], [4.032, 7.667, 8.41], [0.287, 7.834, 7.625], [8.171, 8.088, 7.974], [5.23, 9.819, 13.095], [9.475, 1.37, 5.7], [5.433, 10.312, 6.681], [3.678, 4.371, 9.626], [9.668, 8.541, 9.982], [9.074, 0.068, 11.601], [9.619, 8.668, 8.375], [2.504, 10.096, 6.943], [2.319, 4.42, 5.687], [2.261, 8.677, 6.141], [0.765, 8.012, 6.08], [6.791, 6.861, 10.027], [1.303, 0.606, 6.57], [10.314, 9.224, 5.47], [8.455, 8.082, 12.426], [5.412, 8.695, 6.364], [7.575, 3.194, 5.611], [2.304, 5.574, 13.482], [4.445, 8.853, 12.086], [4.253, 5.797, 10.207], [5.628, 6.228, 11.014], [9.082, 1.518, 10.814], [10.238, 4.315, 9.977], [4.936, 7.294, 7.106], [2.692, 2.771, 12.815], [0.821, 3.228, 10.649], [6.409, 2.52, 7.913], [6.594, 1.3, 8.974], [6.242, 6.45, 7.553], [0.126, 1.815, 10.234], [8.523, 5.543, 8.533], [9.442, 8.995, 11.551], [10.264, 0.127, 6.354], [8.124, 1.321, 9.495], [1.088, 4.917, 14.319], [2.932, 8.707, 12.699], [6.358, 5.205, 11.989], [5.12, 7.379, 12.085], [9.132, 2.937, 6.017], [0.816, 5.0, 5.941], [6.099, 10.469, 8.164], [2.1, 7.953, 10.264], [6.217, 2.586, 6.288], [9.75, 4.507, 8.407], [1.64, 6.424, 12.274], [9.269, 3.171, 7.622], [0.504, 5.069, 7.539], [4.152, 6.164, 6.23], [0.719, 6.55, 5.377], [4.296, 9.289, 10.523], [3.755, 4.588, 6.46], [3.135, 6.396, 14.601], [2.544, 9.824, 8.535], [3.454, 4.271, 8.024], [0.432, 8.803, 12.208], [7.463, 6.754, 8.546], [1.156, 3.047, 12.258], [5.746, 1.183, 10.354], [3.888, 0.28, 6.54], [4.923, 3.544, 5.962], [3.269, 8.681, 9.415], [9.679, 10.195, 7.817], [3.094, 1.968, 14.135], [2.658, 2.378, 21.671], [10.433, 2.369, 21.866], [4.063, 7.619, 22.161], [2.691, 0.621, 23.622], [7.942, 0.621, 23.622], [7.707, 6.047, 16.01], [6.571, 0.862, 19.105], [10.426, 5.866, 21.87], [7.936, 4.12, 23.637], [1.176, 5.235, 18.35], [1.466, 0.561, 19.77], [3.928, 6.073, 18.094], [4.367, 0.171, 16.001], [9.31, 4.116, 22.161], [2.687, 4.118, 23.632], [0.252, 0.614, 23.681], [0.027, 4.043, 16.378], [2.65, 5.864, 21.674], [4.251, 2.318, 18.067], [7.9, 5.864, 21.676], [7.741, 5.925, 19.526], [7.909, 2.38, 21.676], [10.433, 9.364, 21.862], [6.483, 4.014, 19.234], [3.795, 7.652, 20.09], [1.4, 2.369, 23.254], [7.939, 7.617, 23.627], [1.238, 7.587, 19.503], [5.498, 7.624, 23.691], [5.209, 7.643, 18.543], [4.983, 0.949, 14.247], [1.02, 2.736, 18.668], [9.083, 4.175, 20.024], [4.063, 4.12, 22.161], [6.651, 2.372, 23.258], [5.179, 9.368, 21.869], [6.292, 9.238, 17.946], [8.928, 0.65, 20.086], [9.025, 5.68, 17.921], [9.039, 7.581, 19.823], [3.476, 4.125, 19.986], [3.741, 9.096, 17.988], [0.248, 7.617, 23.686], [4.965, 4.292, 17.678], [5.502, 0.62, 23.684], [9.314, 7.615, 22.158], [5.496, 4.12, 23.69], [7.74, 9.45, 19.486], [4.068, 0.622, 22.157], [2.687, 7.617, 23.628], [6.646, 5.869, 23.261], [5.184, 2.373, 21.868], [7.685, 2.406, 19.596], [5.176, 5.872, 21.875], [2.31, 9.309, 19.474], [2.657, 9.367, 21.673], [2.547, 6.0, 19.59], [10.207, 7.82, 17.809], [5.652, 2.405, 12.758], [1.399, 9.364, 23.253], [8.873, 2.526, 17.974], [7.909, 9.367, 21.674], [2.753, 2.197, 19.556], [0.245, 4.116, 23.687], [9.32, 0.616, 22.156], [6.649, 9.369, 23.255], [3.948, 0.465, 19.877], [9.022, 9.437, 18.02], [1.395, 5.864, 23.258], [6.492, 6.197, 17.869], [4.936, 0.331, 17.942], [5.995, 4.345, 16.059], [7.735, 2.773, 13.814], [7.475, 9.003, 14.447], [9.02, 7.567, 16.114], [6.398, 7.192, 15.135], [3.282, 4.354, 12.938], [8.529, 5.703, 12.298], [2.674, 8.719, 15.971], [1.121, 9.375, 17.632], [6.542, 7.636, 19.997], [1.262, 7.017, 16.513], [3.118, 4.254, 16.538], [6.853, 0.894, 14.765], [10.146, 3.974, 18.209], [3.431, 1.91, 11.615], [8.097, 5.003, 14.362], [1.611, 5.195, 16.16], [10.358, 0.705, 18.254], [5.307, 5.477, 14.081]]}, "structure_after_r2SCAN": {"cell_angstrom": [10.5, 10.5, 29.0], "elements": "O Si O O Si O O O O O O O Si Si O O Si Si O O Si O O O O O O Si Si O Si Si O Si Si Si O Si O O O Si Si O O O O O Si Si O O Si Si O O O O O O Si O O O O Si O O O O Si O O O O Hf O O Hf O O O O O O O Hf O O O O O O Hf O O O O Hf O O O Hf Hf O O Hf Hf O O O O O O O O Hf O Hf O Hf Hf O Hf O Hf O Hf O Hf Hf O Hf O O Hf O Hf Hf O O Hf O Hf O Ca Ca O O O Ca Ca O O O O O Nb O O Nb Ca Ca", "tags": "1110101000100111000001001001111110110001010111110001001000010100101100101222221122111122212121221122121111222111111212221222212121112121222112111111111111111111111", "positions_angstrom": [[2.172, 3.761, 10.047], [1.687, 7.86, 11.777], [8.628, 2.602, 11.784], [10.174, 3.996, 5.309], [4.928, 2.138, 11.26], [6.128, 1.006, 5.787], [4.78, 3.341, 10.193], [4.032, 7.667, 8.41], [0.287, 7.834, 7.625], [8.171, 8.088, 7.974], [5.203, 9.69, 13.011], [9.475, 1.37, 5.7], [5.433, 10.312, 6.681], [3.639, 4.308, 9.618], [9.672, 8.528, 9.978], [9.114, 0.03, 11.605], [9.619, 8.668, 8.375], [2.504, 10.096, 6.943], [2.319, 4.42, 5.687], [2.261, 8.677, 6.141], [0.765, 8.012, 6.08], [6.764, 6.874, 9.998], [1.303, 0.606, 6.57], [10.314, 9.224, 5.47], [8.35, 8.07, 12.382], [5.412, 8.695, 6.364], [7.575, 3.194, 5.611], [2.174, 5.344, 13.278], [4.402, 8.703, 12.05], [4.228, 5.729, 10.171], [5.631, 6.159, 10.94], [9.075, 1.437, 10.77], [10.191, 4.259, 9.985], [4.936, 7.294, 7.106], [2.579, 2.539, 12.693], [0.784, 3.111, 10.549], [6.409, 2.52, 7.913], [6.594, 1.3, 8.974], [6.242, 6.45, 7.553], [0.069, 1.736, 10.085], [8.523, 5.543, 8.533], [9.398, 8.923, 11.554], [10.264, 0.127, 6.354], [8.12, 1.273, 9.465], [0.889, 4.67, 13.99], [2.893, 8.511, 12.687], [6.34, 5.027, 11.787], [5.111, 7.255, 12.042], [9.132, 2.937, 6.017], [0.816, 5.0, 5.941], [6.099, 10.469, 8.164], [2.046, 7.924, 10.209], [6.217, 2.586, 6.288], [9.75, 4.507, 8.407], [1.592, 6.274, 12.093], [9.269, 3.171, 7.622], [0.504, 5.069, 7.539], [4.152, 6.164, 6.23], [0.719, 6.55, 5.377], [4.246, 9.228, 10.527], [3.755, 4.588, 6.46], [2.992, 6.072, 14.453], [2.544, 9.824, 8.535], [3.454, 4.271, 8.024], [0.388, 8.669, 12.22], [7.463, 6.754, 8.546], [1.06, 2.803, 12.134], [5.783, 1.127, 10.366], [3.888, 0.28, 6.54], [4.923, 3.544, 5.962], [3.234, 8.656, 9.397], [9.679, 10.195, 7.817], [2.912, 1.775, 14.04], [2.386, 1.816, 21.267], [10.16, 1.808, 21.461], [3.79, 7.058, 21.757], [2.418, 0.059, 23.218], [7.67, 0.06, 23.218], [7.544, 5.603, 15.725], [6.318, 0.295, 18.756], [10.154, 5.304, 21.466], [7.664, 3.559, 23.232], [0.911, 4.691, 17.989], [1.223, 0.032, 19.398], [3.687, 5.523, 17.71], [3.974, -0.336, 15.672], [9.037, 3.555, 21.757], [2.414, 3.556, 23.227], [-0.021, 0.053, 23.276], [-0.188, 3.535, 15.972], [2.378, 5.302, 21.27], [4.019, 1.767, 17.69], [7.627, 5.302, 21.271], [7.488, 5.362, 19.142], [7.637, 1.818, 21.271], [10.161, 8.803, 21.458], [6.246, 3.45, 18.866], [3.559, 7.097, 19.69], [1.128, 1.807, 22.849], [7.667, 7.056, 23.222], [1.003, 7.045, 19.138], [5.226, 7.062, 23.287], [4.966, 7.087, 18.126], [4.778, 0.746, 14.202], [0.782, 2.194, 18.242], [8.847, 3.603, 19.619], [3.79, 3.559, 21.756], [6.379, 1.81, 22.854], [4.907, 8.807, 21.465], [6.056, 8.691, 17.524], [8.684, 0.109, 19.686], [8.79, 5.141, 17.549], [8.799, 7.021, 19.444], [3.221, 3.573, 19.584], [3.507, 8.538, 17.6], [-0.024, 7.056, 23.282], [4.722, 3.725, 17.308], [5.23, 0.059, 23.279], [9.042, 7.054, 21.754], [5.223, 3.559, 23.285], [7.476, 8.919, 19.087], [3.796, 0.061, 21.753], [2.415, 7.056, 23.224], [6.374, 5.308, 22.857], [4.911, 1.811, 21.464], [7.446, 1.844, 19.189], [4.903, 5.31, 21.47], [2.074, 8.776, 19.083], [2.384, 8.806, 21.268], [2.31, 5.457, 19.197], [9.998, 7.311, 17.501], [5.538, 2.293, 12.766], [1.127, 8.803, 22.849], [8.616, 1.975, 17.54], [7.636, 8.806, 21.269], [2.5, 1.651, 19.153], [-0.027, 3.554, 23.283], [9.047, 0.055, 21.751], [6.377, 8.808, 22.851], [3.694, -0.098, 19.472], [8.777, 8.911, 17.657], [1.123, 5.303, 22.853], [6.248, 5.605, 17.491], [4.693, -0.225, 17.564], [5.734, 3.664, 15.693], [7.648, 2.331, 13.887], [7.224, 8.559, 14.312], [8.83, 7.1, 15.774], [6.171, 6.696, 14.903], [3.157, 4.126, 12.729], [8.551, 4.944, 12.058], [2.465, 8.23, 15.548], [0.879, 8.869, 17.306], [6.297, 7.082, 19.582], [1.047, 6.538, 16.24], [2.876, 3.733, 16.17], [6.552, 0.646, 14.942], [9.893, 3.413, 17.789], [3.38, 1.682, 11.534], [7.932, 4.518, 14.14], [1.394, 4.73, 15.866], [10.126, 0.172, 17.865], [5.203, 4.914, 13.803]]}, "run_times": ["melt and quench of 2 cells with the learned potential PET-MAD, 64 runs (163 atoms): 3,437 to 7,328 s each on 4 vCPUs (AMD EPYC).", "r²SCAN relaxation, 128 runs (163 atoms): 124 to 927 s each on 16 vCPUs (AMD EPYC, Intel Xeon).", "HSE06 single point, 4 runs (163 atoms): 582 to 1,084 s each on 16 vCPUs (AMD EPYC, Intel Xeon)."]}